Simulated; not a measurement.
{"formula": "Na2ReH9", "space_group": "Pnma", "property": "refractive index and optical absorption", "method": {"name": "r²SCAN by independent particles, moved to HSE06's gap, without excitons, local fields, phonons or spin–orbit coupling", "program": "dft", "known_error": "In our tests on 54 crystals with direct gaps over 1.2 eV, it missed the refractive index measured below the gap by 3% on average, while Abbe numbers were about a quarter too high, and absorption near the edge was often only half the measured."}, "notes": ["If p, d or f levels of Re form a band edge, spin–orbit coupling mixes them, which can brighten a weak or forbidden transition, though not one that parity forbids, and can shrink the spread between polarisations.", "The onsets share the error of HSE06's gap. In our tests on 19 crystals other than halides to which it gave over 6 eV, HSE06 missed the measured gap, mostly an edge of absorption, by 0.65 eV on average, and was usually too narrow.", "Coordinates of k are in the reciprocal axes of the conventional cell.", "The remaining notes are on the crystal's structure and ground state.", "The gap in r²SCAN is typically 20 to 30% too narrow, by our tests.", "With spin–orbit coupling a gap in r²SCAN is usually too narrow, so it needn't be nearer the real one than the gap without."], "caution": "Some of these results are doubtful; see the notes after them.", "values": {"refractive_index_at_long_wavelengths": 1.8, "electronic_permittivity": 3.23, "refractive_index_at_589_nm": 1.83, "refractive_index_at_589_nm_by_polarisation": {"along a": 1.84, "along b": 1.82, "along c": 1.83}, "birefringence_at_long_wavelengths": 0.012, "birefringence_at_589_nm": 0.013, "abbe_number": 38, "onset_of_direct_absorption_at_1_per_μm_eV": 6.43, "onset_above_band_gap_eV": 0.15, "onset_of_direct_absorption_at_10_per_μm_eV": 6.7, "direct_absorption_at_589_nm_per_μm": 0, "efficiency_of_an_ideal_solar_cell_0.5_μm_thick_by_direct_absorption_percent": 0.0}, "structure": {"cell": {"a": 8.674, "b": 5.123, "c": 9.882}, "sites": [["Na", "4c", 0.0416, 0.25, 0.161], ["Na", "4c", 0.126, 0.25, 0.5731], ["Re", "4c", 0.2506, 0.25, 0.8823], ["H", "4c", 0.0593, 0.25, 0.8791], ["H", "4c", 0.3434, 0.25, 0.0312], ["H", "4c", 0.344, 0.25, 0.7357], ["H", "8d", 0.1103, 0.5157, 0.3785], ["H", "8d", 0.1763, 0.0139, 0.9835], ["H", "8d", 0.1834, 0.0141, 0.7782]], "relaxed_in": "r²SCAN", "starting_structure": "a guess, made by putting other elements into another crystal's structure, and relaxing or resizing it with learned potentials"}, "ground_state": {"method": "r²SCAN", "program": "dft", "energy_above_hull_meV_per_atom": 0, "magnetic_order": "none"}, "notes_on_the_results": {"notes": ["Every transition is moved up by 0.72 eV, which makes the least direct gap 6.28 eV, as in HSE06. That is also its band gap.", "The transition across r²SCAN's least direct gap, at a point near k = (0.01, 0.36, 0.02), is forbidden or nearly so: its Kane energy 2|p|²/m is under 0.01 eV. The first transition at that point whose mean Kane energy is 1 eV or more lies 0.67 eV higher.", "Some polarisation reaches 1 per μm at 6.38 eV, and at 6.51 eV all of them do, a spread of 0.13 eV. By axis, it is first reached at 6.51 eV along a, 6.51 eV along b and 6.38 eV along c.", "Up to 13 eV, the mean ε₂, smoothed by 0.1 eV, has a peak of 7.1 at 8.8 eV.", "Spin–orbit coupling, which is left out, narrows the least direct gap by 0.16 eV, and may move the onsets by as much."]}, "run_times": {"this_property": ["HSE06 single point with band energies (48 atoms, 18 k-points, bands at 8 k-points): 43 s on 16 vCPUs (Intel Xeon).", "r²SCAN single point with independent-particle optics (48 atoms, 54 k-points, 221 bands, k·p interpolation between the k-points): 54 s on 16 vCPUs (Intel Xeon).", "r²SCAN single point with independent-particle optics (48 atoms, 54 k-points, 1 k-point for the optics, 101 empty bands): 28 s on 16 vCPUs (Intel Xeon).", "Together these used 33 vCPU-minutes."]}}